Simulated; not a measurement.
{"formula": "Cs2RbYF6", "space_group": "Fm-3m", "property": "large polarons", "method": {"name": "r²SCAN, by Fröhlich's model and Feynman's solution of it, from the band masses, the Born charges and the vibrations at Γ", "program": "dft", "known_error": "In our tests on six simple semiconductors and halides, the electrons' coupling lay within 20% of the value that follows from measurements in five (listed by Devreese, arXiv:cond-mat/0004497) and was half of it in CuCl (whose measured phonon we took from memory), and holes, edges of d or f bands and compounds of Pb, Bi or Po weren't tested."}, "notes": ["Masses are in electron masses, at the polar phonons' energy from each band edge, and α is the Fröhlich coupling. The model leaves out short-range forces, which can trap a carrier whatever its α.", "The remaining notes are on the crystal's structure and ground state.", "A real form can lie above another if it is made at high pressure or temperature. DFT can also misrank two forms, as r²SCAN puts rutile above anatase, and hcp Co above bcc.", "The gap of a halide in r²SCAN is typically 25 to 35% too narrow, by our tests."], "caution": "Some of these results are doubtful; see the notes after them.", "values": {"electron_frohlich_coupling": null, "electron_polaron_binding_meV": null, "electron_polaron_mass_m_e": null, "hole_frohlich_coupling": null, "hole_polaron_binding_meV": null, "hole_polaron_mass_m_e": null, "mean_longitudinal_polar_phonon_meV": null}, "structure": {"cell": {"a": 9.652}, "sites": [["Cs", "8c", 0.25, 0.25, 0.25], ["Rb", "4a", 0, 0, 0], ["Y", "4b", 0.5, 0.5, 0.5], ["F", "24e", 0.2758, 0, 0]], "relaxed_in": "r²SCAN", "starting_structure": "a measured one from the Crystallography Open Database"}, "ground_state": {"method": "r²SCAN", "program": "dft", "energy_above_hull_meV_per_atom": 11, "magnetic_order": "none"}, "notes_on_the_results": {"notes": ["A vibration at Γ is imaginary, at 72i cm⁻¹, so the crystal would distort. That vibration's kinetic energy is 100% F.", "ε∞ is 2.12. What follows is for the undistorted crystal, and leaves out any vibration that stays imaginary with the long wave's own field. By the others, 1/ε∞ − 1/ε₀, as a mean over directions, is 0.446. The longitudinal polar modes that screen most lie between 9 and 58 meV. One mean stands for them only roughly. Of all this, only ε∞ counts as a value.", "Electrons, at Γ: the conductivity mass is 0.48, and α uses ⟨√m⟩² = 0.48. Summed over the polar modes, α is 8.14, and with a mean phonon of 22 meV the length √(ħ/2mω) is 19.0 Å. The polaron is bound by 219 meV, and its mass is 17. The polaron's binding and mass are unsure, since so strongly coupled a carrier may well trap itself and hop, which a large polaron's model doesn't describe. None of these numbers for the electrons counts as a value, since the crystal would distort.", "Holes, at X: the conductivity mass is 1.1, and α uses ⟨√m⟩² = 6.2, over 4 bands. Summed over the polar modes, α is 29.27, and with a mean phonon of 22 meV the length √(ħ/2mω) is 5.3 Å. The polaron is bound by 2070 meV, and its mass is 5200. With the band's anisotropy, the coupling is taken to add to the polaron's mass as α = 22.41 would in a round band. The bands' mixing, which is left out, would make the polaron heavier. By direction and band, the masses run from about 1.2 to 110 or more, so one mass stands for them only roughly. The polaron's binding and mass are unsure, since so strongly coupled a carrier may well trap itself and hop, which a large polaron's model doesn't describe. None of these numbers for the holes counts as a value, since the crystal would distort, and since in some directions their band turns back short of the energy at which its mass is fitted, which can make the conductivity mass several times too light.", "The remaining notes are on the crystal's structure and ground state.", "The crystal lies 11 meV per atom above another structure of this formula, one from Alexandria in space group P-1."]}, "run_times": {"this_property": ["r²SCAN DFPT Γ-point phonons, permittivity and Born charges with their ground state (10 atoms, 4×4×4 k-mesh, further k-points of its own for the field's response): 17 s on 16 vCPUs (AMD EPYC).", "r²SCAN single point with band energies, 2 runs (10 atoms, 4×4×4 k-mesh): 11 s (bands at 49 k-points) and 11 s (bands at 56 k-points) on 4 vCPUs (AMD EPYC).", "Together these used 6.0 vCPU-minutes."]}}